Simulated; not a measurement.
{"formula": "BaSr7MnTi7O24", "space_group": "R3m", "property": "band gap", "method": {"name": "HSE06, without phonons or spin–orbit coupling", "program": "dft", "known_error": "In our tests on 44 magnetic insulators of 3d metals, HSE06 missed the measured gap, mostly an edge of absorption, by 0.7 eV on average, and was usually too wide."}, "notes": ["Excitations within a partly filled d shell can absorb light far below this gap.", "The remaining notes are on the crystal's structure and ground state.", "r²SCAN+U can choose the wrong magnetic order, or give one to a crystal that really has none."], "structure": {"cell": {"a": 11.054, "c": 13.536}, "sites": [["Ba", "3a", 0, 0, -0.0001], ["Sr", "3a", 0, 0, 0.4972], ["Sr", "9b", 0.1657, 0.8343, 0.3312], ["Sr", "9b", 0.168, 0.832, 0.8323], ["Mn", "3a", 0, 0, 0.2493], ["Ti", "3a", 0, 0, 0.7475], ["Ti", "9b", 0.1659, 0.8341, 0.5815], ["Ti", "9b", 0.168, 0.832, 0.0818], ["O", "9b", 0.0831, 0.9169, 0.6643], ["O", "9b", 0.083, 0.917, 0.1693], ["O", "9b", 0.2488, 0.7512, 0.4966], ["O", "9b", 0.2517, 0.7483, 0.9982], ["O", "18c", 0.0004, 0.2534, 0.9988], ["O", "18c", 0.0847, 0.4176, 0.1651]], "relaxed_in": "r²SCAN+U (U = 1.7 eV on Mn and 1.4 eV on Ti)", "starting_structure": "a calculated one from the Materials Project"}, "values": {"band_gap_eV": 3.21, "gap_type": null, "least_direct_gap_eV": null, "sizes_of_the_largest_moments_within_atomic_spheres_μB": {"Mn": 2.62}}, "ground_state": {"method": "r²SCAN+U", "program": "dft", "energy_above_hull_meV_per_atom": 9, "band_gap_eV": 2.1, "magnetic_order": "antiferromagnetic"}, "notes_on_the_results": {"notes": ["Whether the gap is direct is left open, since the calculated cell, of 80 atoms, is nearly 16 copies of a smaller one, whose bands it folds together."]}, "run_times": {"this_property": ["HSE06 single point (80 atoms, 9 k-points, spin-polarised): 96 s on 32 vCPUs (AMD EPYC)."]}}